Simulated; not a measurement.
{"formula": "Ti3Pd4Sn2", "space_group": "P-3m1", "property": "orbital make-up of the electronic states", "method": {"name": "r²SCAN, with Löwdin's projections of the states", "program": "our DFT code", "known_error": "In our tests on 61 crystals, our DFT code and VASP agreed within 0.05 eV on a centre and 1 point on a share nine times in ten, but another choice of orbitals often changes a share by 10 to 60% of itself, and typically moves a centre by 0.1 eV, or by 0.3 for an early metal's d and 0.7 for a metal's p."}, "notes": ["Our DFT code projects the states on free atoms' orbitals, made orthogonal by Löwdin's method, and our own script averages over energy, so counts and shares are approximate.", "A shell's centre is the mean energy of the middle 80% of its filled states, over all its element's atoms, and its marks are the means around their 10% and 90% points. Its count includes its share of the bonds, so a formally empty shell has one too.", "Energies are from the Fermi level, and states are counted down to −12 eV, or −17 for Ti 3d, Sn 5s and Sn 5p. A shell may have gaps between its marks, so its centre is a mean and needn't be a level. Weight in a distant band can pull a mark far out, and the centre too.", "Densities of states are of both spins, and are converged to about 5%, except beside narrow peaks and in dips. Those at the Fermi level are averaged over about 0.1 eV, so beside a steep edge they take in its tail.", "The rest of the states lies in shells that aren't named, such as most elements' outer s, or in no orbital, as between the atoms. Most metals' empty p shells aren't projected on, so their neighbours' counts and shares take in part of that weight.", "These states are calculated without spin–orbit coupling, which would split Sn 5p.", "The remaining notes are on the crystal's structure and ground state.", "r²SCAN can give a metal moments that are too large, or that the real one lacks, and can choose the wrong order."], "caution": "The crystal's structure or ground state is in some doubt; see the notes after the results.", "values": {"filled_shells": {"Ti 3d": {"electrons_per_atom": 2.8, "centre_eV": -1.94, "lower_mark_eV": -4.8, "upper_mark_eV": -0.3}, "Pd 4d": {"electrons_per_atom": 9.3, "centre_eV": -3.66, "lower_mark_eV": -5.1, "upper_mark_eV": -1.9}, "Sn 5s": {"electrons_per_atom": 1.3, "centre_eV": -8.45, "lower_mark_eV": -9.6, "upper_mark_eV": -3.0}, "Sn 5p": {"electrons_per_atom": 3.1, "centre_eV": -3.6, "lower_mark_eV": -5.9, "upper_mark_eV": -0.7}}, "states_at_the_fermi_level_per_eV_per_atom": 0.44, "mean_states_per_eV_per_atom_in_ranges_from_the_fermi_level": {"−1.5 to 0 eV": 0.67, "−0.3 to 0 eV": 0.62, "0 to 0.3 eV": 0.39, "0 to 1.5 eV": 0.92}, "shares_at_the_fermi_level_percent": {"Ti 3d": 61, "Pd 4d": 21, "Sn 5p": 10, "Sn 5s": 1, "the rest": 8}, "states_at_the_fermi_level_per_eV_per_atom_of_its_element": {"Ti 3d": 0.81, "Pd 4d": 0.21, "Sn 5s": 0.014, "Sn 5p": 0.19}}, "structure": {"cell": {"a": 4.513, "c": 8.472}, "sites": [["Ti", "1a", 0, 0, 0], ["Ti", "2d", "1/3", "2/3", 0.4329], ["Pd", "2c", 0, 0, 0.3355], ["Pd", "2d", "1/3", "2/3", 0.0923], ["Sn", "2d", "1/3", "2/3", 0.7723]], "relaxed_in": "r²SCAN", "starting_structure": "a calculated one from the Alexandria database"}, "ground_state": {"method": "r²SCAN", "program": "our DFT code", "energy_above_hull_meV_per_atom": 51, "magnetic_order": "ferromagnetic", "kind_of_order_is_decided_in_this_method": false}, "notes_on_the_results": {"notes": ["Within 1.5 eV of the Fermi level the density of states, per eV and atom and averaged over about 0.1 eV, is highest (1.45) at +1.00 eV. Within 1.5 eV of the Fermi level it is lowest (0.35) at −1.40 eV.", "The remaining notes are on the crystal's structure and ground state.", "The magnetic order is undecided, since the lowest states are too close to rank with confidence."]}, "run_times": {"this_property": ["Our DFT code, r²SCAN single point with density of states (9 atoms, 405 k-points, 2,312-point k-mesh for the density of states, spin-polarised): 45 s on 16 vCPUs (AMD EPYC)."]}}